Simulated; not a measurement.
{"formula": "Tb3WB7", "space_group": "Cmcm", "property": "Bader charges", "method": {"name": "r²SCAN, with Bader's analysis of the density", "program": "our DFT code", "known_error": "In our tests on ten compounds of lanthanides with 4f in the core, our DFT code's charge on the lanthanide was 0.03 to 0.08 e higher than VASP's, and no other element's differed by more."}, "notes": ["Sites are numbered by element in the order of the structure's list, and are given only where an element's atoms differ by 0.05 e or more.", "A Bader charge is not an oxidation state: in a salt it's usually smaller, and in an alloy it also counts how the atoms share the space.", "Our own script averages the atoms' charges, and gives any maximum of the density on a bond between two like atoms of a non-metal or metalloid to those atoms.", "Electrons between the atoms, as in an electride, count as an atom's unless the density has a maximum there.", "The values leave out spin–orbit coupling.", "The remaining notes are on the crystal's structure and ground state.", "Tb is calculated as trivalent, with its 4f electrons held in the core, so their moment and levels are left out. Its PAW file is pslibrary's, regenerated with an added f projector that was set by agreement with VASP.", "The ground state's values with spin–orbit coupling are our DFT code's without it, plus the changes that VASP finds in r²SCAN, since our DFT code can't add it with our PAW files that hold 4f electrons in the core."], "values": {"mean_charges_e": {"Tb": 1.51, "W": 0.88, "B": -0.77}, "charges_of_unlike_sites_e": {"B1": -1.06, "B2": -0.79, "B3": -0.71, "B4": -0.67}, "mean_basin_volumes_Å3": {"Tb": 15.2, "W": 13.8, "B": 10.5}}, "structure": {"cell": {"a": 3.476, "b": 16.056, "c": 9.501}, "sites": [["Tb", "4c", 0, 0.2438, 0.25], ["Tb", "8f", 0, 0.1066, 0.5606], ["W", "4c", 0, 0.054, 0.25], ["B", "4c", 0, 0.4575, 0.25], ["B", "8f", 0, 0.2726, 0.5333], ["B", "8f", 0, 0.3653, 0.6474], ["B", "8f", 0, 0.4797, 0.5925]], "relaxed_in": "r²SCAN", "starting_structure": "a calculated one from the Materials Project"}, "ground_state": {"method": "r²SCAN", "program": "our DFT code", "energy_above_hull_meV_per_atom": 0, "magnetic_order_without_4f_moments": "none"}, "run_times": {"this_property": ["Our DFT code, r²SCAN single point with Bader charges (22 atoms, 360 k-points): 20 s on 16 vCPUs (AMD EPYC)."]}}